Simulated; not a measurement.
{"molecule": "TaF(NH2)", "what": "The cross section and rate for the ionisation of amidofluorotantalum by electrons, with its polarisability, in the gas", "formula": "H2FNTa", "ligands": {"NH2": "amido"}, "about": "Each species is calculated as one molecule in vacuum, in its lowest form found. Molecules are chosen to fill series, and some have never been made.", "series": ["The ions of MF(NH2), in the gas", "The ions of Ta(NH2)X, in the gas", "The ions of TaFX, in the gas", "The ions of TaFₙ(NH2), in the gas", "The ions of TaF₂₋ₙ(NH2)ₙ, in the gas"], "method": {"structure": "The lowest form found of the neutral, a doublet, from starts that the learned potential OrbMol-v2 proposed. It was relaxed in ωB97X-D3(BJ), in PySCF.", "cross_section": "The binary-encounter-Bethe (BEB) model of Kim and Rudd (Phys. Rev. A 50, 3954), a formula with no fitted constant, on the binding and kinetic energies of Hartree–Fock orbitals from PySCF 2.15.1. Those are in def2-TZVP. The level with the largest share (89%) of the orbital that ωB97X-D3(BJ)'s ion lacks is moved to ωB97M-V's vertical ionisation energy, as is any that lies above that, and the others keep Hartree–Fock's energies, which are often too deep. The rates depend strongly on those levels, so they're rougher than the peak. It's the total over all the ions that a collision gives, but leaves out excitation followed by autoionisation. Orbitals of like energies are listed together. Atoms beyond Ne have that basis uncontracted, and SBKJC core potentials, after Huo and Kim (Chem. Phys. Lett. 319, 576). Ionisation from those cores is left out.", "on_G₀W₀'s_levels": "The same sum, on ωB97X-D3(BJ)'s orbitals in that basis, with their binding energies from PySCF's G₀W₀ (density-fitted, by analytic continuation), and with no level moved. Each estimates a band of the photoelectron spectrum, without spin–orbit coupling, though beyond about 20 eV a real band often breaks up into satellites. Levels that DFT puts deeper than 40 eV only keep DFT's energies, and are marked so. A level's make-up is Löwdin's, in the free atoms' orbitals. Each spin has levels of its own, which only roughly stand for the ion's multiplets.", "dipole_and_polarisability": "ωB97M-V without its VV10 term, in PySCF, with all electrons in x2c-TZVPPall and diffuse functions. The polarisability is the electronic part alone, from the dipole in small static fields."}, "checks_against_measurements": ["On 1 measured peak cross section of a transition metal's compound, BEB on Hartree–Fock's levels is off by 0.30 Å² (2.0%), but that is too few to judge. BEB on G₀W₀'s levels is off by 9.7%.", "The rates, and the cross sections away from the peak, aren't checked.", "On 23 measured first photoelectron bands of transition metals' compounds (mostly closed shells), G₀W₀ is off by a mean of 0.25 eV (2.6%) and at most 0.7 eV, which passes the limit of 5% that was set beforehand. Their deeper levels aren't checked.", "On 16 measured polarisabilities (of hydrides, halides, three metallocenes and OsO4), ωB97M-V is off by a mean of 0.31 Å³ (3.6%), which passes the limit of 6% that was set beforehand, as do its trends. It had no case like this one, so this counts as unchecked."], "doubts": ["Some of these results are doubtful; see the notes after them."], "vertical_ionisation_energy_eV": {"ωB97M-V": 7.52, "PBE0-D3(BJ)": 7.32, "r²SCAN-D4": 7.33, "B2GP-PLYP-D3(BJ)": 7.32, "CCSD(T)": 7.45}, "Hartree–Fock_orbitals_[binding_eV,kinetic_eV,electrons]": [[7.4, 22.9, 1, "moved to the ionisation energy"], [8.3, 23.2, 1], [8.9, 40.8, 1], [11.6, 38.1, 2], [15.1, 51.7, 2], [17.0, 78.8, 4], [17.6, 57.9, 2], [18.4, 54.1, 2], [30.5, 51.0, 2], [41.1, 104.9, 2], [48.3, 47.1, 2], [50.1, 47.3, 3], [50.8, 46.1, 1], [88.3, 35.9, 2], [423.1, 601.9, 2], [714.5, 1013.4, 2]], "BEB_cross_section_Å²": {"8 eV": 0.0765, "10 eV": 0.695, "12 eV": 1.4, "15 eV": 2.46, "20 eV": 4.09, "30 eV": 6.37, "50 eV": 8.1, "70 eV": 8.52, "100 eV": 8.34, "200 eV": 6.78, "500 eV": 4.1, "1000 eV": 2.52}, "its_peak": {"eV": 75, "Å²": 8.53}, "BEB_rate_coefficient_for_Maxwellian_electrons_m³_per_s": {"kT = 2 eV": {"value": 7.4e-16, "with_the_methods'_highest_and_lowest_ionisation_energies": [7.4e-16, 7.9e-16]}, "kT = 3 eV": {"value": 3.9e-15, "with_the_methods'_highest_and_lowest_ionisation_energies": [3.9e-15, 4.1e-15]}, "kT = 5 eV": {"value": 1.8e-14, "with_the_methods'_highest_and_lowest_ionisation_energies": [1.8e-14, 1.8e-14]}, "kT = 10 eV": {"value": 7.1e-14, "with_the_methods'_highest_and_lowest_ionisation_energies": [7.1e-14, 7.3e-14]}}, "on_G₀W₀'s_levels": {"G₀W₀_levels_[binding_eV,kinetic_eV,electrons,make-up]": [[7.1, 20.5, 1, "63% Ta 6s, 33% Ta 5d"], [7.6, 39.8, 1, "95% Ta 5d"], [7.8, 22.3, 1, "60% Ta 6s, 35% Ta 5d"], [10.9, 39.8, 2, "84% N 2p"], [13.8, 61.5, 2, "49% N 2p, 34% F 2p"], [15.0, 78.2, 4, "87% F 2p"], [15.9, 67.8, 2, "58% F 2p, 23% N 2p"], [17.3, 38.9, 2, "60% N 2p, 27% H 1s"], [26.7, 51.8, 2, "62% N 2s, 29% H 1s"], [35.4, 107.5, 2, "89% F 2s"], [44.8, 47.1, 2, "99% Ta 5p", "DFT's"], [45.8, 46.6, 4, "97% Ta 5p", "DFT's"], [79.9, 36.5, 2, "99% Ta 5s", "DFT's"], [392.3, 601.4, 2, "100% N 1s", "DFT's"], [673.3, 1012.9, 2, "100% F 1s", "DFT's"]], "BEB_cross_section_Å²": {"8 eV": 0.255, "10 eV": 1.18, "12 eV": 2.07, "15 eV": 3.31, "20 eV": 5.33, "30 eV": 7.82, "50 eV": 9.61, "70 eV": 9.96, "100 eV": 9.64, "200 eV": 7.72, "500 eV": 4.62, "1000 eV": 2.83}, "its_peak": {"eV": 70, "Å²": 9.96}, "BEB_rate_coefficient_for_Maxwellian_electrons_m³_per_s": {"kT = 2 eV": 1.2e-15, "kT = 3 eV": 5.8e-15, "kT = 5 eV": 2.4e-14, "kT = 10 eV": 9e-14}, "agreement": "Its first level, at 7.07 eV, is 5% below ωB97M-V's vertical ionisation energy without its spin–orbit shift. Its peak is 17% above that on Hartree–Fock's levels, and its rate at kT = 3 eV is 47% above theirs."}, "in_ωB97M-V": {"dipole_moment_D": 2.82, "mean_polarisability_Å³": 10.5}, "atoms_in_ωB97X-D3(BJ)_Å": "Ta 0.000 0.000 0.000; F 1.559 -0.975 -0.375; N -1.839 -0.141 0.627; H -2.446 -0.896 0.907; H -2.335 0.746 0.723", "notes_on_the_results": {"doubts": ["The methods disagree on the spin of TaF(NH2): the quartet is lower in PBE0-D3(BJ), by up to 0.08 eV. The relaxed TaF(NH2) is taken as the doublet in every method.", "In the reference determinant of B2GP-PLYP-D3(BJ), TaF(NH2) is a mixture of spins (⟨S²⟩ is 1.31, against 0.75 for a pure doublet), which makes B2GP-PLYP-D3(BJ) less sure."]}, "run_times": ["ωB97X-D3(BJ) relaxations of a neutral species, with its vibrations, and its single points in four functionals and with spin–orbit coupling, and its ions at that structure, its Hartree–Fock orbitals and its dipole in small fields, in PySCF (5 atoms): 766 s on 4 vCPUs (Intel Xeon).", "ωB97X-D3(BJ) single points of a neutral and its cation, with the neutral's Hartree–Fock orbitals and G0W0 levels, in PySCF (5 atoms): 55 s on 4 vCPUs (AMD EPYC)."]}